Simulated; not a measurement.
{"material": "amorphous Zr₆₅Ti₂₂Ta₁₃ oxide", "nominal_atomic_percent": {"O": 67.37, "Ta": 4.24, "Ti": 7.18, "Zr": 21.21}, "how_its_cells_were_made": "The learned potential PET-MAD-S 1.6 cooled 6 melts of about 98 atoms (starting temperature 3300 to 4000 K) at 72 to 88 K/ps, with its pressure corrected to DFT's, to 45% of their starting temperature, and then to 300 K in a few ps. VASP, in r²SCAN+rVV10 without spin, then relaxed each glass's atoms and volume at 0 K. Springs kept the hot anions from pairing. So fast a quench leaves more disorder than a real glass has, and the composition may really crystallise or unmix.", "cell": "Number 2 of 6. One cell's values scatter about the glass's.", "atoms_in_the_cell": {"O": 66, "Ta": 4, "Ti": 7, "Zr": 21}, "structure": {"method": "A learned potential's quench, last relaxed in r²SCAN+rVV10 by our DFT code.", "cubic_cell_side_angstrom": 10.708, "positions_angstrom": {"O": [[8.15, 4.88, 9.85], [0.89, 0.29, 6.09], [3.74, 5.02, 2.76], [6.14, 4.3, 3.27], [1.48, 5.1, 4.07], [10.59, 3.21, 5.96], [5.73, 4.69, 10.02], [10.57, 7.9, 2.83], [2.55, 3.12, 0.6], [3.71, 6.52, 7.3], [8.4, 0.2, 5.02], [2.9, 8.48, 2.46], [3.34, 5.0, 9.35], [6.59, 1.63, 6.05], [4.65, 0.36, 7.16], [2.03, 5.87, 0.8], [0.7, 3.42, 9.02], [9.01, 5.76, 3.02], [7.87, 10.09, 7.74], [10.29, 5.94, 10.27], [2.6, 9.74, 10.23], [5.49, 9.78, 1.92], [8.03, 8.62, 5.81], [9.67, 9.86, 10.02], [3.23, 9.36, 4.93], [6.77, 1.6, 3.11], [10.47, 9.1, 7.74], [7.89, 8.47, 2.74], [8.26, 4.02, 4.88], [3.8, 1.1, 4.74], [5.7, 6.94, 2.0], [9.51, 1.12, 7.24], [8.47, 7.34, 0.59], [0.72, 8.61, 0.45], [7.75, 10.06, 0.84], [9.83, 6.07, 5.44], [8.13, 3.61, 7.34], [1.86, 7.37, 5.64], [9.77, 2.27, 3.74], [4.16, 6.79, 4.8], [9.55, 10.6, 2.59], [9.12, 6.58, 7.76], [4.36, 7.88, 10.22], [1.3, 7.46, 8.86], [7.55, 2.09, 9.57], [6.41, 5.5, 7.62], [5.29, 2.62, 0.92], [6.77, 7.34, 9.56], [5.86, 9.94, 4.36], [5.31, 8.62, 7.2], [3.7, 1.25, 9.63], [5.3, 2.99, 8.21], [1.4, 10.49, 3.54], [10.41, 8.67, 5.27], [0.54, 1.22, 0.96], [2.66, 2.03, 6.96], [6.04, 10.0, 9.77], [6.94, 6.43, 4.72], [3.12, 0.57, 1.62], [1.69, 2.63, 3.1], [2.79, 9.38, 7.43], [1.28, 5.38, 7.23], [0.14, 4.32, 1.97], [4.23, 4.15, 5.59], [1.07, 0.54, 9.05], [8.19, 3.46, 1.37]], "Ta": [[0.38, 1.22, 2.82], [2.14, 4.28, 2.13], [2.72, 0.21, 6.15], [5.41, 5.97, 3.54]], "Ti": [[7.04, 3.67, 8.83], [8.49, 6.58, 9.48], [6.6, 3.03, 2.06], [9.4, 9.94, 6.41], [2.24, 0.99, 0.14], [3.85, 8.02, 6.32], [0.71, 9.46, 9.34]], "Zr": [[7.9, 0.16, 9.59], [0.6, 2.12, 7.53], [8.87, 7.53, 4.19], [4.23, 10.02, 8.97], [4.26, 3.24, 10.06], [1.31, 5.28, 9.36], [4.76, 2.41, 6.34], [4.02, 10.33, 3.17], [7.39, 10.47, 3.01], [5.05, 6.24, 8.91], [7.93, 5.42, 6.32], [6.47, 10.17, 6.25], [8.61, 2.19, 5.68], [2.58, 7.83, 0.61], [6.4, 8.38, 0.68], [0.28, 7.23, 6.99], [10.22, 4.35, 4.11], [2.68, 5.37, 5.7], [9.6, 8.99, 1.27], [9.22, 5.13, 1.13], [1.38, 8.51, 3.97]]}}, "density": {"method": "The volume that VASP's r²SCAN+rVV10 gave after the learned potential's quench.", "known_error": "It was 4% from the measured density (root mean square) in 45 oxide glasses and dense films.", "g_per_cm3": 5.45}, "thermal_conductivity": {"method": "Calculated by the harmonic theory of Allen and Feldman, in r²SCAN+rVV10 without spin, by our plane-wave PAW DFT code. That relaxed the cell's atoms again at its volume, to 0.003 eV/Å, and found its force constants by perturbation theory, at 500 eV and Γ. They were interpolated to 4×4×4 wavevectors, with the long-ranged forces of the Born charges. A mode's diffusivity sums its couplings to the others by the heat flux, and we gave that sum's delta function a Gaussian's standard deviation of 1.2 meV, which is four spacings of the lower half of the modes. The modes have Bose–Einstein statistics, and the structure is frozen at every temperature. Anharmonicity, the long free paths of sound waves, any electrons' heat and a film's interfaces are left out.", "known_error": "It usually reads low, and it failed its check on films. For about 55 bulk oxide glasses at room temperature, it gave a median 0.8 of the measured value, and 0.65 to 1.1 for eight in ten. About a quarter of those were measured as diffusivities, which we multiplied by our own heat capacities. For 19 oxide and nitride films the median was 0.8 too, but that range was 0.5 to 1.6, and it predicted the changes between one laboratory's films no better than assuming none. In–Zn and In–Ga–Zn oxides read 0.45 to 0.75, and no oxide of Hf or Zr could be checked. Other temperatures are nearly unchecked, and the cold values can be much lower still, as Si₃N₄'s was at 100 K.", "at_300_k_w_per_m_k": 0.97, "along_x_y_and_z_at_300_k_w_per_m_k": [1.01, 0.911, 0.988], "by_temperature_w_per_m_k": {"100 K": 0.45, "150 K": 0.648, "200 K": 0.792, "250 K": 0.896, "300 K": 0.97, "400 K": 1.06, "500 K": 1.12, "600 K": 1.15}}, "dielectric_response": {"method": "Perturbation theory in r²SCAN+rVV10 by our DFT code, on a shifted 2×2×2 mesh, with the ions' part from the harmonic modes at Γ. One soft mode can dominate that part in a cell.", "known_error": "These weren't themselves checked against measurements. In 356 oxide cells both constants were a median 2% above those of a method in VASP, whose static constant erred by about 25% against measured oxides. That one was 1.6 to 1.8 times too high for five of nine films with much La or Zr, and only 0.4 to 0.6 of the four highest measured constants, those of Nb₂O₅, SrTa₂O₆, LaLuO₃ and a bismuth borate.", "electronic_dielectric_constant": 4.8, "static_dielectric_constant": 23.9, "mean_born_charges_e": {"O": -2.59, "Ta": 6.11, "Ti": 4.93, "Zr": 5.32}}, "run_times": ["r²SCAN+rVV10 relaxation, perturbation theory with a field and Allen–Feldman sums in our DFT code (98 atoms): 585 s on 16 vCPUs (AMD EPYC)."]}